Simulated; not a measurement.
{"formula": "K3CmO3", "space_group": "Imma", "property": "band gap", "method": {"name": "HSE06, without phonons or spin–orbit coupling", "program": "dft", "known_error": "We have no test on such magnets, and in our tests on four magnetic dioxides of actinides HSE06 missed the measured gap by 0.3 eV on average."}, "notes": ["HSE06 with spin–orbit coupling isn't set up here for magnets.", "Coordinates of k are in the reciprocal axes of the conventional cell.", "The remaining notes are on the crystal's structure and ground state.", "Nearly all the compounds of Cm from which the hull is built are copies of like elements' compounds, so a missing competing phase is likelier than usual.", "The ground state's two gaps alone don't show whether spin–orbit coupling has inverted the bands.", "r²SCAN can choose the wrong magnetic order, or give one to a crystal that really has none."], "values": {"band_gap_eV": 1.92, "gap_type": "indirect", "valence_top_at": "zone-boundary point k = (0.5, 0.5, 0)", "conduction_bottom_at": "Γ", "least_direct_gap_eV": 1.99, "least_direct_gap_at": "Γ", "band_gap_with_spin_orbit_eV": null}, "structure": {"cell": {"a": 7.007, "b": 7.542, "c": 11.043}, "sites": [["K", "4e", 0, 0.25, 0.22], ["K", "8f", 0.2513, 0, 0], ["Cm", "4e", 0, 0.25, 0.7834], ["O", "4e", 0, 0.25, 0.9777], ["O", "8g", 0.25, 0.5437, 0.25]], "relaxed_in": "r²SCAN", "starting_structure": "a guess, made by putting other elements into another crystal's structure, with its cell estimated from like compounds, by learned potentials and a fit to DFT's volumes"}, "ground_state": {"method": "r²SCAN", "program": "dft", "energy_above_hull_meV_per_atom": 27, "band_gap_eV": 0.82, "band_gap_with_spin_orbit_eV": 0.39, "magnetic_order": "antiferromagnetic"}, "run_times": {"this_property": ["HSE06 single point with band energies (14 atoms, 3×3×3 k-mesh, bands at 5 k-points, spin-polarised): 3.6 min on 16 vCPUs (Intel Xeon)."]}}